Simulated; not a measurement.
{"formula": "BaTa(PO4)2", "space_group": "C2/m", "property": "magnetic ground state among collinear orders", "method": {"name": "r²SCAN", "program": "dft", "known_error": "On insulators without a U in our tests, it told rightly whether a magnet has a net moment or is an antiferromagnet in 124 of 135, missed measured ordered moments by 0.4 μB on average, and gave an order to 9 of 22 that really have none. Its competing phases and elements may have used any of our builds. Put on one zero, their energies agreed within 0.13 meV per atom in nine of ten, but about one magnetic run in fifty ended in another state."}, "notes": ["The moments are spins alone, and a site's is that within a sphere whose radius is about 0.4 of its atom's shortest bond. That holds only a third to three quarters of a 4d or 5d ion's spin.", "The values with spin–orbit coupling rest on a further run, with no atom moved and the spins started along c. All the others leave it out.", "The magnetic orders were compared without spin–orbit coupling, which is strong on Ta, and can change which is lowest."], "caution": "Some of these results are doubtful; see the notes after them.", "values": {"magnetic_order": "antiferromagnetic", "kind_of_order_is_decided_in_this_method": true, "net_moment_μB_per_formula_unit": 0.0, "site_moments_μB": {"Ta": [0.38, -0.38]}, "with_spin_orbit": {"sizes_of_spin_moments_μB": {"Ta": 0.37}}, "without_it_on_the_same_k_points": {"sizes_of_spin_moments_μB": {"Ta": 0.38}}, "list_of_orders": [{"order": "the ground state's order (spins opposed in half of the Ta–Ta pairs at 4.96 Å and all at 7.97 Å)", "energy_meV_per_magnetic_atom": -14.8}, {"order": "spins opposed in half of the Ta–Ta pairs at 4.96 Å and none at 7.97 Å", "energy_meV_per_magnetic_atom": -14.5}, {"order": "spins opposed in none of the Ta–Ta pairs at 4.96 Å and all at 7.97 Å", "energy_meV_per_magnetic_atom": -0.3}, {"order": "spins opposed in all of the Ta–Ta pairs at 4.96 Å and all at 7.97 Å", "energy_meV_per_magnetic_atom": 0.0}, {"order": "parallel spins", "energy_meV_per_magnetic_atom": 0}]}, "structure": {"cell": {"a": 8.424, "b": 5.249, "c": 7.971, "beta": 95.15}, "sites": [["Ba", "2a", 0, 0, 0], ["Ta", "2c", 0, 0, 0.5], ["P", "4i", 0.3655, 0, 0.7171], ["O", "4i", 0.2272, 0, 0.5753], ["O", "4i", 0.311, 0, 0.8924], ["O", "8j", 0.035, 0.2579, 0.3076]], "relaxed_in": "r²SCAN", "starting_structure": "a calculated one from the Alexandria database"}, "ground_state": {"method": "r²SCAN", "program": "dft", "energy_above_hull_meV_per_atom": 72}, "notes_on_the_results": {"notes": ["By their coarse meshes of k-points, the list's energies can be several meV off.", "Spins are opposed in half of the Ta–Ta pairs at 4.96 Å and in all at 5.25 Å. The spins form alternating (1 1 −1) layers, 4.0 Å apart.", "This is the lowest state found from seven collinear starts. The list's distances and energies, per Ta, are from rougher runs with fewer k-points, on the structure relaxed from parallel spins. With the full k-points, and relaxed only where that promised a gain, this state lies 14.8 meV per Ta below parallel spins. Relaxing this order promised next to no gain, so its structure is the one to which the parallel start relaxed. The list leaves out further states, from +0.3 up.", "Without a U, the gap in r²SCAN of a compound with moments on an open d shell can be several times too narrow."]}}